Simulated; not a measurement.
{"step": "Rh(CH2CHCH2)(CO)2* → Rh(CH2CHCH2)(CO)* + CO*", "covered_by": "CH2CHCH2*, 2 in the cell, or 2.0 a nm²", "face": "RhAl(110)", "about": "Part of a network of reactions for the thermal atomic layer deposition of RhAl on itself. The slab was cut from the crystal at rev-vdW-DF2's lattice (a = 2.990 Å), and is 6.4 Å thick, with its lowest 50% of atoms held and Al and Rh outermost. In rev-vdW-DF2 it had the lowest surface energy of 8 endings of 5 low-index faces that aren't polar, each in its smallest cell, at chemical potentials midway between those of the film's equilibria with its two neighbouring solids. In rev-vdW-DF2's tests of this slab with Cl, CO and an adatom, a finer k-mesh than the energies' moved an energy of adsorption by up to 0.04 eV (2.3%), a wider cell (where the site was the same) by 0.009 eV (0.5%), and more held layers by 0.06 eV (3.7%), where the percentages are of those energies' mean size.", "method": "Plane-wave PAW DFT in our DFT code. rev-vdW-DF2 made the structures and vibrations, from starts that learned potentials proposed, and r²SCAN+rVV10, optB88-vdW and RPBE are single points on those structures. optB88-vdW is close kin to rev-vdW-DF2, so their agreement shows little. RPBE has no dispersion, so it binds large fragments too weakly, to the slab and to each other. A star marks what is adsorbed. Energies are electronic, with no zero-point energy unless they say so. PET-MAD ran with D3 dispersion. The slab is Al32Rh32, with its lowest 32 atoms held, in a cell of 1.01 nm² by 25 Å, with a dipole correction. Its k-mesh is 2×2 shifted for structures and 3×3 for energies, which are extrapolated from a Gaussian smearing of 0.2 eV. Each energy had a search for lower electronic states. rev-vdW-DF2's also tested for a magnet, and the other methods have spin only where it found one. In a bond or a structure the slab's atoms are marked (s) and the layer's (l), and z is from the slab's highest atom under the layer alone. Atoms count as bonded within 1.22 times the sum of their covalent radii plus 0.1 Å, and hollows of different stacking aren't told apart. Wavenumbers are with the slab held still, so by the reduced mass the stretch of a bond to one of its atoms is too low, by up to about half where that atom is much the lighter. The layer is held still too, so the stretch of a heavy atom's bond to one of its light atoms can be several times too low. The layer's copies are spectators, and whatever the equation names is added to them. Every structure has that same count, which stay whole on the slab but are arranged anew, and its energy is taken against the layer alone, as its own search arranged it, which needn't be the lowest way. What is added can squeeze the spectators into the rest of a small cell, which can cost more than on a wide face at this coverage. Only a metal atom that is added, bare or in a complex, may bond to spectators, and not if one of its ligands is their like. Any other bond to one counts as another species, and so as another step. Whether such a layer would form, or last at a process's temperature, isn't tested here. Each reactant and product is at its lowest found, in a cell of its own with the whole layer. But Rh(CH2CHCH2)(CO)2* was sought by landing the free molecule, so a lower form may lie behind a barrier. A path may pass through such a form, and the values still count from the given one.", "the_layer_alone_in_rev-vdW-DF2": {"copies_by_their_bonds": {"C to 1 Rh (×3)": 2}}, "search": "The learned potential PET-MAD began 18 scans and 40 guesses with the bonds half made, tried tops in 64 further arrangements of the spectators, and refined the lowest. DFT tried 3 of its lowest paths, and a lower one may exist. Moves between sites, of the spectators too, are taken to be faster than the step.", "known_errors": ["Against 15 barriers of small molecules on Ru, Rh, Ir and NiAl, derived from measurements (three are those of functionals that match molecular beams, one of them RPBE), the mean absolute error was 0.41 eV (46% of the mean size) in rev-vdW-DF2, 0.50 (55%) in r²SCAN+rVV10, 0.35 (39%) in optB88-vdW and 0.16 (18%) in RPBE. On average rev-vdW-DF2 put the 7 from the gas 0.56 eV (77%) too low, the 5 splittings on the surface 0.29 eV (31%) too low and the 3 recombinations 0.28 eV (22%) too high. In rev-vdW-DF2, 29 differences between them of over 0.2 eV (0.87 on average) were 58% off, and 86% had the right sign. So rev-vdW-DF2 missed our pass mark (0.2 eV and 25%, with differences under 50% off and 85% right in sign). RPBE met it. Trends between faces are barely tested. No measured case had a halogen, a precursor or a large ligand, or was on Mo or a silicide.", "In all 26 whole reactions that were checked against tabulated enthalpies (of metal halides, carbonyls and RuO₄), all four methods put the way from the gaseous precursor to the film too far uphill, by a mean 1.6 to 1.9 eV a molecule (47% to 57% of the mean size). Their spread doesn't show this error, and how it's shared among the steps is unknown.", "That check is of clean faces. Among spectators only two values were checked, water's binding among O on Ru and CO's barrier to burning among O on Rh (with 0.44 of a layer, against the measured 0.5), and the mean absolute error was 0.18 eV (20% of the mean size) in rev-vdW-DF2, 0.33 (37%) in r²SCAN+rVV10, 0.18 (21%) in optB88-vdW and 0.27 (30%) in RPBE. These are too few for a pass.", "A lower arrangement may exist. A fragment that is no step's reactant has seldom had such a start.", "Of 161 random states and tops on covered faces, a search twice as long from another seed found one lower by over 0.1 eV for 29 (18%), by 1.12 eV at most, and only a higher one for 25. It found one for 1 of the 2 that had none.", "In 14 random cases with no spin in the narrower cells, VASP's r²SCAN+rVV10 gave the saddles' heights over their two ends within 0.008 eV of this program's on average (1.0% of their mean size), and 0.04 eV at worst."], "outcome": "The top is a saddle that was converged on DFT's forces, with a negative curvature along its mode. DFT relaxations from its two sides gave the structures before and after it. Those could stop at 0.05 eV/Å, so either may be a shelf and no true minimum.", "top_above_the_reactants_eV": {"covered": {"rev-vdW-DF2": 0.33, "r²SCAN+rVV10": 0.32, "optB88-vdW": 0.28, "RPBE": 0.06, "range": "0.27 eV, 109% of their mean size (0.05 eV without RPBE)"}, "clean": {"rev-vdW-DF2": 0.28, "r²SCAN+rVV10": 0.27, "optB88-vdW": 0.26, "RPBE": 0.2}}, "top_above_the_free_molecule_eV": {"covered": {"rev-vdW-DF2": -2.49, "r²SCAN+rVV10": -2.91, "optB88-vdW": -2.51, "RPBE": -0.65, "range": "2.26 eV, 106% of their mean size (0.42 eV without RPBE)", "signs": "agree"}, "clean": {"rev-vdW-DF2": -2.67, "r²SCAN+rVV10": -3.05, "optB88-vdW": -2.63, "RPBE": -1.27}}, "rise_of_the_top_from_the_clean_face_eV": {"rev-vdW-DF2": 0.18, "r²SCAN+rVV10": 0.14, "optB88-vdW": 0.12, "RPBE": 0.62, "range": "0.50 eV, 189% of their mean size (0.06 eV without RPBE)", "signs": "agree"}, "entrance": "PET-MAD pressed the molecule through the layer onto the slab and lifted it off in several ways, and DFT relaxed only the highest point of the lowest one or two, with the height of its centre held and springs that keep its bonds from stretching far, which can raise it. A point whose layer then moved by over 0.8 Å is passed over, so the easiest way in may be lower. It lay 4.6 Å from the slab, and at -0.18 eV against the free molecule in rev-vdW-DF2. So no clear barrier over the gas was seen, but the potential may hide one further in.", "rates": {"about": "By transition-state theory, at kT/h over the highest in free energy of the top and the two sides, with no tunnelling, diffusion or count of equivalent paths. Where two fragments meet, a constant is per site, and is to be multiplied by both coverages. The adsorbate's atoms vibrate harmonically on a rigid slab, with imaginary modes and those under 50 cm⁻¹ raised to that, which understates the entropy of what is loosely bound. They leave out the layer's own vibrations and the entropy of its arrangements. The products apart have no energy here, so no rise to them is counted.", "°C": [200, 300, 400], "forward": {"rev-vdW-DF2_zero_point_change_to_the_top_eV": -0.01, "rev-vdW-DF2_prefactor_over_the_top_at_300_°C_per_s": "2.1e+13", "log10_rate_constant_per_s": {"rev-vdW-DF2": [9.9, 10.5, 11.0], "r²SCAN+rVV10": [10.0, 10.6, 11.0], "optB88-vdW": [10.4, 11.0, 11.3], "RPBE": [12.8, 12.9, 13.0], "range": [2.9, 2.4, 2.0], "range_without_RPBE": [0.5, 0.5, 0.3]}}, "from_the_gas": {"about": "Of an ideal gas that is trapped at every collision, and then either leaves or takes this step, on 15 sites a nm². It assumes a free way to where the path begins, which may be a ready hole in the layer, so the real chance may be orders of magnitude lower.", "collisions_per_site_and_s_at_10_Pa": [5700.0, 5200.0, 4800.0], "log10_chance_per_collision_if_the_way_in_is_free": {"rev-vdW-DF2": [0.0, 0.0, 0.0], "r²SCAN+rVV10": [0.0, 0.0, 0.0], "optB88-vdW": [0.0, 0.0, 0.0], "RPBE": [-0.3, -1.1, -1.8], "range": [0.3, 1.1, 1.8], "range_without_RPBE": [0.0, 0.0, 0.0]}}}, "in_rev-vdW-DF2": {"apart": {"Rh(CH2CHCH2)(CO)2*": "Rh to 2 Al and 2 Rh; C to 1 Rh (×3)"}, "along_the_path": {"before": {"eV_against_the_top_on_the_structures_mesh": -0.29, "parting_Rh1–C10_Å": 2.04, "bonded": "Rh to 1 Al and 2 Rh; C to 1 Rh (×2)"}, "top": {"eV_against_the_top_on_the_structures_mesh": 0.0, "parting_Rh1–C10_Å": 2.6, "bonded": "Rh to 2 Al and 1 Rh; C to 1 Rh (×2)"}, "after": {"eV_against_the_top_on_the_structures_mesh": -0.51, "parting_Rh1–C10_Å": 3.78, "bonded": "Rh to 2 Al and 2 Rh; C to 1 Rh (×2)"}}, "at_the_top": {"bonds_to_the_slab_Å": {"Rh1–Al(s)": [2.42, 3.0], "Rh1–Rh(s)": [2.67], "C10–Rh(s)": [1.9], "C12–Rh(s)": [2.06]}, "own_bonds_Å": {"Rh1–C2": 2.19, "Rh1–C5": 2.14, "C2–C5": 1.42, "Rh1–C7": 2.22, "C5–C7": 1.42, "C10–O11": 1.17, "Rh1–C12": 1.97, "C12–O13": 1.19}, "bader_charge_e": -0.86, "bader_charges_e": {"Rh1": -0.15, "C2": -0.1, "C5": -0.05, "C7": -0.12, "C10": 0.85, "O11": -1.13, "C12": 0.77, "O13": -1.14}, "work_function_eV": {"the_layer_alone": 4.18, "with_it": 4.17}, "wavenumbers_cm-1": "83i 57 75 85 103 119 126 141 157 214 294 323 356 377 402 415 422 456 492 522 696 737 873 905 913 941 1003 1181 1213 1371 1451 1471 1744 1868 3027 3041 3073 3117 3127", "to_the_nearest_spectators_Å": ["O13–H(l) 2.41", "C12–H(l) 2.56"], "structure_Å": "Rh1 0.00 0.00 1.96; C2 -0.12 -1.30 3.71; H3 0.46 -2.19 3.44; H4 -1.10 -1.49 4.15; C5 0.57 -0.10 4.03; H6 0.08 0.68 4.62; C7 1.76 0.16 3.31; H8 2.40 -0.66 3.00; H9 2.24 1.14 3.39; C10 -0.03 2.60 1.98; O11 -0.15 2.99 3.08; C12 -1.94 0.37 1.97; O13 -2.77 0.57 2.79; Al(s) -0.68 -2.18 0.02; Al(s) 1.11 0.16 -0.19; Rh(s) -1.72 0.23 -0.07; Rh(s) 0.12 2.59 0.09; H(l) -2.87 2.91 2.20; H(l) -2.63 -2.03 2.51"}}, "run_times": ["a search for a fragment's layers with the learned potential PET-MAD (144 atoms): 6,071 s on 16 vCPUs (AMD EPYC).", "anneals by molecular dynamics, and relaxations with a learned potential, and not DFT (80 atoms): 116 s on one shared H100.", "relaxations with a learned potential, and not DFT (80 atoms): 1 s on one shared H100.", "rev-vdW-DF2 relaxation of a slab in our DFT code, 5 runs (80 atoms): 74 to 198 s each on 16 vCPUs (AMD EPYC).", "rev-vdW-DF2 single point on a slab in our DFT code, with a search for lower electronic states, 3 runs (80 to 93 atoms): 29 to 238 s each on 16 vCPUs (AMD EPYC, Intel Xeon).", "a search for a fragment's poses with the learned potential PET-MAD (77 atoms): 790 s on 16 vCPUs (AMD EPYC).", "a search for a step's saddles with the learned potential PET-MAD, 2 runs (77 to 93 atoms): 437 to 990 s each on 16 vCPUs (AMD EPYC, Intel Xeon).", "a search for a fragment's poses among spectators with the learned potential PET-MAD (93 atoms): 1,228 s on 16 vCPUs (Intel Xeon).", "rev-vdW-DF2 search for a saddle and its ends in our DFT code, with the learned potential PET-MAD choosing the steps (93 atoms): 1,399 s on 16 vCPUs (Intel Xeon).", "r²SCAN+rVV10 single point on a slab in our DFT code, with a search for lower electronic states, 2 runs (80 to 93 atoms): 120 to 160 s each on 16 vCPUs (AMD EPYC).", "optB88-vdW single point on a slab in our DFT code, with a search for lower electronic states, 2 runs (80 to 93 atoms): 50 to 58 s each on 16 vCPUs (AMD EPYC, Intel Xeon).", "RPBE single point on a slab in our DFT code, with a search for lower electronic states, 2 runs (80 to 93 atoms): 37 to 42 s each on 16 vCPUs (AMD EPYC).", "rev-vdW-DF2 force constants of an adsorbate by finite differences in our DFT code, 3 runs (93 atoms): 243 to 597 s each on 16 vCPUs (AMD EPYC, Intel Xeon)."]}